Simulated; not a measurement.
{"formula": "La5CO4", "space_group": "Immm", "property": "orbital make-up of the electronic states", "method": {"name": "r²SCAN, with Löwdin's projections of the states", "program": "our DFT code", "known_error": "In our tests on 61 crystals, our DFT code and VASP agreed within 0.05 eV on a centre and 1 point on a share nine times in ten, but another choice of orbitals often changes a share by 10 to 60% of itself, and typically moves a centre by 0.1 eV, or by 0.3 for an early metal's d and 0.7 for a metal's p."}, "notes": ["Our DFT code projects the states on free atoms' orbitals, made orthogonal by Löwdin's method, and our own script averages over energy, so counts and shares are approximate.", "A shell's centre is the mean energy of the middle 80% of its filled states, over all its element's atoms, and its marks are the means around their 10% and 90% points. Its count includes its share of the bonds, so a formally empty shell has one too.", "What a shell has below the lowest energy that is counted, as in the 2s bands of N, O and F, is left out, so its count can be short.", "Energies are from the Fermi level, and states are counted down to −12 eV. A shell may have gaps between its marks, so its centre is a mean and needn't be a level. Weight in a distant band can pull a mark far out, and the centre too.", "Densities of states are of both spins, and are converged to about 5%, except beside narrow peaks and in dips. Those at the Fermi level are averaged over about 0.1 eV, so beside a steep edge they take in its tail.", "The rest of the states lies in shells that aren't named, such as most elements' outer s, or in no orbital, as between the atoms. Most metals' empty p shells aren't projected on, so their neighbours' counts and shares take in part of that weight.", "The d shell of La is wide enough to take in part of the neighbours' states, so its weight in the filled states and at the Fermi level can be too high.", "The f shell of La is empty in the free atom, so its count is mixed in from other states, and its weight in the filled states and at the Fermi level depends much on the projection."], "caution": "The crystal's structure or ground state is in some doubt; see the notes after the results.", "values": {"filled_shells": {"La 5d": {"electrons_per_atom": 1.7, "centre_eV": -3.04, "lower_mark_eV": -6.3, "upper_mark_eV": -0.4}, "La 4f": {"electrons_per_atom": 0.2, "centre_eV": -2.85, "lower_mark_eV": -5.6, "upper_mark_eV": -0.2}, "C 2p": {"electrons_per_atom": 3.0, "centre_eV": -1.65, "lower_mark_eV": -2.4, "upper_mark_eV": -0.9}, "O 2p": {"electrons_per_atom": 4.8, "centre_eV": -5.1, "lower_mark_eV": -5.8, "upper_mark_eV": -4.4}}, "states_at_the_fermi_level_per_eV_per_atom": 0.34, "mean_states_per_eV_per_atom_in_ranges_from_the_fermi_level": {"−1.5 to 0 eV": 0.32, "−0.3 to 0 eV": 0.3, "0 to 0.3 eV": 0.42, "0 to 1.5 eV": 0.51}, "shares_at_the_fermi_level_percent": {"La 5d": 70, "La 4f": 17, "C 2p": 5, "O 2p": 5, "the rest": 2}, "states_at_the_fermi_level_per_eV_per_atom_of_its_element": {"La 5d": 0.48, "La 4f": 0.12, "C 2p": 0.18, "O 2p": 0.039}}, "structure": {"cell": {"a": 3.715, "b": 5.223, "c": 18.409}, "sites": [["La", "2a", 0, 0, 0], ["La", "4i", 0, 0, 0.1996], ["La", "4i", 0, 0, 0.3999], ["C", "2d", 0.5, 0, 0.5], ["O", "4j", 0.5, 0, 0.1021], ["O", "4j", 0.5, 0, 0.2933]], "relaxed_in": "r²SCAN", "starting_structure": "a calculated one from the Alexandria database"}, "ground_state": {"method": "r²SCAN", "program": "our DFT code", "energy_above_hull_meV_per_atom": 25, "magnetic_order": "none"}, "notes_on_the_results": {"notes": ["Within 1.5 eV of the Fermi level the density of states, per eV and atom and averaged over about 0.1 eV, is highest (0.81) at the lower end of that range. Within 1.5 eV of the Fermi level it is lowest (0.25) at −0.95 eV.", "The remaining notes are on the crystal's structure and ground state.", "Another structure of this formula, one built by analogy with a form of Ce₅CO₄, in space group I4/m, lies 22 meV per atom below the crystal."]}, "run_times": {"this_property": ["Our DFT code, r²SCAN single point with density of states (10 atoms, 10×10×10 k-mesh, 18×18×18 k-mesh for the density of states): 80 s on 16 vCPUs (AMD EPYC)."]}}